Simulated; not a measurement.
{"formula": "Li4Sr3Ge2N6", "space_group": "C2/m", "property": "lattice thermal conductivity", "of": {"temperature_K": 600}, "method": {"name": "the phonons' Boltzmann equation with three-phonon, four-phonon and isotope scattering, and wave-like tunnelling between branches, on forces from r²SCAN", "program": "The DFT code, phono3py 4.13 and FourPhonon 1.3, with our own scripts for the force constants", "known_error": "In our test of r²SCAN near 300 K on 7 crystals with such strongly damped phonons, it was typically a factor of 1.4 from the measured value, and mostly too low."}, "notes": ["The conductivity is a mean over directions, for the perfect lattice as it is at 0 K, whether or not that survives to this temperature.", "The force constants were fitted to the forces in 92 randomly displaced supercells, with Born charges found by perturbation theory with r²SCAN.", "The strongest bonds set the cubic forces' share, which says little of a loosely held atom.", "The carriers' medians are weighted by the heat that each mode carries, and that of the free path needn't be the product of the other two. These medians follow whichever modes still carry the heat, so more scattering can raise them.", "Branches are counted from the lowest at each wavevector.", "The phonons' mesh has 490 wavevectors, and a listed mode's share of the heat is that of all its equivalent wavevectors together. The modes nearest Γ also stand for the longer waves that the mesh misses, so their shares, and those of the lowest frequencies, depend on the mesh. The four-phonon rates are sampled at random, so the lifetime and share of a mode that is scattered mostly that way can be far off.", "Tunnelling between branches is in the conductivity, and is left out of the shares of the heat and of the medians.", "An element's sites are numbered in the order in which the structure lists them.", "Wavevectors q are in the reciprocal axes of the conventional cell. After ≡ comes the shortest equivalent one.", "The remaining notes are on the crystal's structure and ground state.", "The gap in r²SCAN is typically 20 to 30% too narrow, by our tests."], "caution": "Some of these results are doubtful; see the notes after them.", "structure": {"cell": {"a": 6.143, "b": 9.991, "c": 6.307, "beta": 91.36}, "sites": [["Li", "8j", 0.1371, 0.3207, 0.8811], ["Sr", "2a", 0, 0, 0], ["Sr", "4h", 0, 0.1901, 0.5], ["Ge", "4i", 0.388, 0, 0.6792], ["N", "4i", 0.3014, 0, 0.3694], ["N", "8j", 0.2039, 0.3441, 0.1982]], "relaxed_in": "r²SCAN", "starting_structure": "a measured one from the Crystallography Open Database"}, "values": {"conductivity_W_per_m_K": 1.5, "conductivity_by_axis_W_per_m_K": {"a": 1.6, "b": 1.3, "c": 1.6}, "principal_conductivities_W_per_m_K": [1.3, 1.4, 1.7], "isotopically_pure_conductivity_W_per_m_K": 1.5, "conductivity_in_100_nm_grains_W_per_m_K": 1.4, "conductivity_by_axis_within_one_100_nm_grain_W_per_m_K": {"a": 1.5, "b": 1.2, "c": 1.5}, "frequency_below_which_heat_is_carried_in_100_nm_grains_cm-1": {"50%": 80, "90%": 404}, "percent_of_heat_by_the_lowest_three_branches_in_100_nm_grains": 45, "lattice_thermal_diffusivity_mm2_per_s": 0.5, "isochoric_heat_capacity_MJ_per_m3_K": 2.98, "heat_carriers": {"median_free_path_nm": 4.2, "median_speed_km_per_s": 2.7, "median_lifetime_ps": 1.5, "percent_of_heat_capacity_that_carries_half_the_heat": 0.81}, "frequency_below_which_heat_is_carried_cm-1": {"50%": 72, "90%": 376}, "percent_of_heat_by_frequency_cm-1": {"0 to 100": 64, "100 to 200": 18, "200 to 300": 5, "300 to 400": 4, "400 to 500": 3, "500 to 600": 3, "over 600": 3}, "percent_of_heat_by_branch": {"1": 14, "2": 20, "3": 15, "4": 12, "5": 5, "6": 2, "7 to 45": 31}, "modes_that_carry_the_most_heat": [{"branch": 3, "at": "q = (1/7, 0, 0)", "equivalent_wavevectors": 2, "frequency_cm-1": 46, "speed_km_per_s": 5.8, "lifetime_ps": 5.8, "percent_of_heat": 3.6}, {"branch": 3, "at": "q = (0, 1/5, 0)", "equivalent_wavevectors": 2, "frequency_cm-1": 37, "speed_km_per_s": 5.3, "lifetime_ps": 7.5, "percent_of_heat": 3.2}, {"branch": 4, "at": "q = (1/7, 1/5, 0)", "equivalent_wavevectors": 4, "frequency_cm-1": 63, "speed_km_per_s": 5.6, "lifetime_ps": 2.8, "percent_of_heat": 2.5}, {"branch": 2, "at": "q = (0, 0, 1/7)", "equivalent_wavevectors": 2, "frequency_cm-1": 29, "speed_km_per_s": 3.6, "lifetime_ps": 10, "percent_of_heat": 2.4}, {"branch": 2, "at": "q = (0, 1/5, 1/7)", "equivalent_wavevectors": 4, "frequency_cm-1": 38, "speed_km_per_s": 3.5, "lifetime_ps": 6.6, "percent_of_heat": 2.3}, {"branch": 3, "at": "q = (0, 0, 1/7)", "equivalent_wavevectors": 2, "frequency_cm-1": 46, "speed_km_per_s": 5.4, "lifetime_ps": 4.3, "percent_of_heat": 2.2}, {"branch": 2, "at": "q = (1/7, 0, 0)", "equivalent_wavevectors": 2, "frequency_cm-1": 30, "speed_km_per_s": 3.7, "lifetime_ps": 8.9, "percent_of_heat": 2.2}, {"branch": 1, "at": "q = (0, 0, 1/7)", "equivalent_wavevectors": 2, "frequency_cm-1": 26, "speed_km_per_s": 3.3, "lifetime_ps": 10, "percent_of_heat": 2.0}], "heat_capacity_weighted_anharmonic_linewidth_percent_of_frequency": 6.8, "cubic_forces_at_classical_thermal_displacements_percent_of_harmonic": 25, "four_phonon_percent_of_heat_carrying_phonons_scattering": 18, "tunnelling_percent_of_conductivity": 36}, "ground_state": {"method": "r²SCAN", "program": "dft", "energy_above_hull_meV_per_atom": 0, "magnetic_order": "none"}, "notes_on_the_results": {"notes": ["The direction of the lowest principal value lies along b.", "The conductivity would be 16% higher without four-phonon scattering, and unchanged in the relaxation-time approximation.", "Our own correction for the longest sound waves, which phono3py's mesh samples poorly, gives 10% of the conductivity.", "The grains' walls are taken to scatter every phonon. The conductivity in grains includes 0.54 W/(m K) of tunnelling, which was calculated again with the walls' scattering added to the modes' widths. The values by axis within one grain include tunnelling.", "Tunnelling isn't calculated again for the mean values without four-phonon scattering and with one isotope of each element, but is held at 0.54 W/(m K).", "By the fitted force constants, the lowest optical mode at Γ is 48 cm⁻¹, with 80% of its kinetic energy on Sr (67% on Sr1 and 13% on Sr2) and 10% on Ge; and the lowest mode of the waves that double the cell, at q = (1, 0, 1/2) ≡ (0, 1, 1/2), is 48 cm⁻¹, with 95% of its kinetic energy on Sr (88% on Sr1). A mode can be low because its atoms are heavy, so these shares needn't show which atom is held most loosely.", "At 600 K its phonons are strongly damped. Heat then also shifts their frequencies, which is left out, and can change the value by a third or more.", "A separate calculation of its harmonic spectrum, by frozen waves, found no imaginary mode at its own wavevectors."]}, "run_times": {"this_property": ["Drawing of randomly displaced supercells: 2 s on 4 vCPUs (AMD EPYC).", "r²SCAN single point, 60 runs: from 5 s (60 atoms, 6 k-points) to 15 s (75 atoms, 2×2×2 k-mesh) on 16 vCPUs (AMD EPYC), summing to 9.8 min.", "r²SCAN single point, 36 runs: from 11 s (45 atoms, 4 k-points) to 23 s (75 atoms, 3 k-points) on 4 vCPUs (AMD EPYC), summing to 9.6 min.", "r²SCAN DFPT permittivity and Born charges with their ground state (15 atoms, 72 k-points, further k-points of its own for the field's response): 27 s on 16 vCPUs (AMD EPYC).", "phono3py and FourPhonon, phonon Boltzmann transport with three-phonon scattering and randomly sampled four-phonon processes, after a fit of force constants to given forces (15 atoms, 490 three-phonon q-points): 5.9 min on 16 vCPUs (AMD EPYC).", "Together these used 5.0 vCPU-hours."]}}